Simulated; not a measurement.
{"formula": "BiScGeO5", "space_group": "C2/c", "property": "effective masses", "method": {"name": "r²SCAN without spin–orbit coupling or phonons, as the bare bands' conductivity masses, averaged over each edge's carriers at 300 K", "program": "The DFT code and BoltzTraP2 26.3.1", "known_error": "Without spin–orbit coupling, masses in compounds of Tl, Pb, Bi, Po or At can be far off, and in our tests on two lead chalcogenides were about four times the measured ones or more."}, "notes": ["A carrier's mass is the harmonic mean over directions.", "The distance to the next band is the least at one k-point, among the states within 0.1 eV of the edge.", "Spin–orbit coupling on its heavy atoms can change the masses markedly.", "Coordinates of k are in the reciprocal axes of the conventional cell.", "The remaining notes are on the crystal's structure and ground state.", "With spin–orbit coupling a gap in r²SCAN is usually too narrow, so it needn't be nearer the real one than the gap without."], "structure": {"cell": {"a": 6.782, "b": 9.341, "c": 7.259, "beta": 112.68}, "sites": [["Bi", "4e", 0, 0.3145, 0.25], ["Sc", "4a", 0, 0, 0], ["Ge", "4e", 0, 0.6749, 0.25], ["O", "4e", 0, 0.0904, 0.25], ["O", "8f", 0.1152, 0.2146, 0.6173], ["O", "8f", 0.1839, 0.4321, 0.9323]], "relaxed_in": "r²SCAN", "starting_structure": "a calculated one from the Alexandria database"}, "values": {"electron_mass_mₑ": 1.0, "electron_masses_by_direction_mₑ": {"along [101]": 0.55, "at 6° from [10−1]": 1.4, "along b": 3.0}, "electron_density_of_states_mass_mₑ": 2.0, "effective_density_of_conduction_states_at_300_K_per_cm3": 7e+19, "conduction_bottom_at": "near k = (0.29, 0, −0.33)", "distance_to_the_next_conduction_band_eV": 1.02, "hole_mass_mₑ": 1.5, "hole_masses_by_direction_mₑ": {"along b": 0.94, "at 16° from the normal to the bc plane": 1.5, "at 16° from c": 4.6}, "hole_density_of_states_mass_mₑ": 1.8, "effective_density_of_valence_states_at_300_K_per_cm3": 5.9e+19, "valence_top_at": "Γ", "distance_to_the_next_valence_band_eV": 0.32}, "ground_state": {"method": "r²SCAN", "program": "dft", "energy_above_hull_meV_per_atom": 45, "magnetic_order": "none"}, "notes_on_the_results": {"notes": ["The remaining notes are on the crystal's structure and ground state.", "Without spin–orbit coupling, a wide gap in r²SCAN of an oxide of Bi is typically within about 10% of the measured edge of absorption."]}, "run_times": {"this_property": ["r²SCAN single point with band energies, 5 runs (16 atoms, 48 k-points): from 10 s (bands at 88 k-points) to 25 s (bands at 294 k-points) on 16 vCPUs (AMD EPYC), summing to 82 s.", "BoltzTraP2, band interpolation and Boltzmann transport (16 atoms, 4 bands, 617 irreducible k-points): 7 s on 4 vCPUs (AMD EPYC).", "Together these used 22 vCPU-minutes."]}}